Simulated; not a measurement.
{"formula": "MgSO4", "space_group": "Cmcm", "property": "point defect", "of": {"defect": "Cu on Mg's site"}, "method": {"name": "r²SCAN supercell at one k-point, searched from several starting structures in PBEsol, relaxed in VASP, given its energies by single points in our DFT code, corrected for its size, and set against HSE06's band edges", "program": "VASP 6.6.1 for the supercells' structures, with our DFT code for their energies, our DFT code for the band edges and the permittivity, and pydefect 0.10.1 for the correction", "known_error": "Twenty-four acceptors' levels were 0.26 eV from measured ones on average, and mostly too deep; formation energies were 0.5 eV off for Schottky and Frenkel pairs, nearly all in halides, and a like calculation of neutral oxygen vacancies was 0.8 eV off. All those tests but the oxygen vacancies' had VASP's energies for the supercells, and not our DFT code's. The cells weren't relaxed again in our DFT code, which would usually change the energies only slightly. A capture's relaxation and emission peak are more sensitive to that."}, "notes": ["Charges from +1 to −3 were calculated, in a supercell of 96 atoms whose images lie 10.4 Å apart. There, at one mean-value k-point, away from Γ, VASP relaxed 14 defect structures with PBEsol, and then, with r²SCAN, the best at each charge that the defect held. A relaxation stops, often at its first step in the second functional, once it is predicted to gain under 4 meV more in the first or 8 meV in the second, and that gain is counted. One that runs out of steps may have up to 50 meV left. The size correction (after Kumagai and Oba) uses a static permittivity of 5.0 to 8.6 by axis.", "Where Cu has a partly filled d or f shell, its levels are less sure, since r²SCAN misplaces such a shell.", "The remaining notes are on the crystal's structure and ground state.", "The gap in r²SCAN is typically 20 to 30% too narrow, by our tests."], "values": {"host_band_gap_eV": 7.79, "stable_charges": [1, 0, -1], "transition_levels": [{"charges": "+1/0", "above_valence_band_eV": 1.04, "below_conduction_band_eV": 6.75}, {"charges": "0/-1", "above_valence_band_eV": 3.99, "below_conduction_band_eV": 3.79}], "formation_energy_with_fermi_level_at_valence_band_top_eV": {"+1": -0.74, "0": 0.3, "-1": 4.29}, "formation_energy_with_fermi_level_in_mid_gap_eV": 0.3, "growth_for_these_energies": {"favours_the_defect": "most", "chemical_potentials_from_elements_at_0_K_eV": {"Cu": 0.0, "Mg": -5.27}, "in_equilibrium_with": ["solid CuMg(SO₄)₂ from OQMD"]}, "unpaired_electrons": {"+1": 2, "0": 1, "-1": 0}, "capture_of_a_carrier": {"charge_before": -1, "captures": "hole", "zero_phonon_line_eV": 3.99, "relaxation_energy_eV": 1.05, "mean_phonon_energy_meV": 91, "huang_rhys_factor": 11.5, "classical_barrier_to_nonradiative_capture_eV": 2.07, "emission_peak_if_radiative_eV": 2.94, "emission_width_at_300_K_eV": 0.75}}, "structure": {"cell": {"a": 5.184, "b": 7.899, "c": 6.464}, "sites": [["Mg", "4a", 0, 0, 0], ["S", "4c", 0, 0.351, 0.25], ["O", "8f", 0, 0.2493, 0.0621], ["O", "8g", 0.2346, 0.4622, 0.25]], "relaxed_in": "r²SCAN", "starting_structure": "a measured one from the Crystallography Open Database"}, "ground_state": {"method": "r²SCAN", "program": "our DFT code", "energy_above_hull_meV_per_atom": 0, "magnetic_order": "none"}, "notes_on_the_results": {"notes": ["Aligned by the mean electrostatic potential, HSE06's valence-band top lies 0.87 eV below r²SCAN's, and its conduction-band bottom 0.38 eV above r²SCAN's, whose gap is 6.53 eV with the supercell's settings. Unless it is said below, a deep level stays put while those edges move, so its depth changes by that edge's shift.", "The formation energies and levels are from single points in our DFT code with r²SCAN, at the same k-point, on the structures that VASP relaxed: the perfect cell's and the defect's at charges of +1, 0 and −1. The elements' energies are our DFT code's too, as the chemical potentials are. The structures, the spins, the orbitals that decide which states count and the relaxation that follows a capture are VASP's. So are r²SCAN's own gap and band edges above, and the energy by which the perfect crystal traps a carrier, which therefore compares only roughly with the energies here.", "At a charge of −1, it has 6 O at 2.05 to 2.32 Å, where Mg had 6 O at 2.01 to 2.14 Å. At a charge of 0, with one unpaired electron and 76% of the atoms' spin on one Cu, it has 6 O at 1.93 to 2.21 Å, where Mg had 6 O at 2.01 to 2.14 Å. At a charge of +1, with two unpaired electrons and 47% of the atoms' spin on one Cu, it has 6 O at 1.95 to 2.11 Å, where Mg had 6 O at 2.01 to 2.14 Å.", "At a charge of −1 the defect can capture a hole from the valence-band top, which frees 3.99 eV. The atoms then move, by 1.8 amu^½ Å in mass-weighted distance, and give 1.05 eV to phonons, so the emission peaks at 2.94 eV. Of that relaxation, 0.47 eV is the correction for the cell's size, mostly for the ions' polarisation beyond it. The motion and its forces are only those within the cell. By the forces that set off that motion, the phonons' mean energy is 91 meV, and so the Huang–Rhys factor is 12. That makes the band 0.73 eV wide at half its height in the cold, and 0.75 eV at 300 K. The two states' parabolas cross 2.1 eV up, which is the classical barrier to capture without light. Any error in HSE06's gap passes into these energies. Stiff modes rule the phonons' mean energy, so the Huang–Rhys factor is a lower bound. The hole is taken from its band's edge, though by this method it first traps itself in this crystal, by 0.91 eV, which would lower the zero-phonon line by as much. In our tests in GaN, this method's emission peaks were 0.15 to 0.9 eV too low.", "O₂ is taken as no richer than at 1000 K and 1 bar, and all else is at 0 K. With the Fermi level less than 0.74 eV above the valence-band top, or less than 3.49 eV below the conduction-band bottom, its energy is below zero, so it would form until it had pushed the Fermi level back.", "By this method, the last hole at a charge of +1 is bound hardly more deeply, if at all, than one that traps itself in the perfect crystal, which gains 0.91 eV with its self-interaction avoided. So it may belong or pass to the host, and that charge may not be stable. Each charge's spin was chosen in PBEsol, at a k-point that splits degenerate levels, so a higher one may be the true one. Only the nearest neighbours are listed, so longer bonds may be left out. HSE06 often makes so wide a gap too narrow, by a few tenths of an eV or, in the widest, by over 2 eV, so levels may lie further from one edge or both than is given, and one just inside the true gap may be missed. The edges' error also passes into the formation energies of charged states, and of those with a shallow or localised carrier."]}, "run_times": {"this_property": ["Our DFT code, r²SCAN single point, 5 runs: from 6 s (12 atoms, 72 k-points) to 2.9 min (96 atoms, 1 k-point, charged cell) on 4 vCPUs, summing to 7.4 min.", "Our DFT code, HSE06 single point with band energies (12 atoms, 48 k-points, bands at 1 k-point): 16 s on 16 vCPUs (AMD EPYC).", "Our DFT code, r²SCAN single point with band energies (12 atoms, 180 k-points, bands at 4 k-points): 10 s on 4 vCPUs (AMD EPYC).", "Our DFT code, r²SCAN DFPT Γ-point phonons, permittivity and Born charges with their ground state (12 atoms, 72 k-points, further k-points of its own for the field's response): 17 s on 16 vCPUs (AMD EPYC).", "pydefect, finite-size charge corrections, 15 runs: 2 to 4 s each on 4 vCPUs, summing to 42 s.", "Its runs, timed or not, include those on the perfect crystal, and any on an element, but not those behind its hull of competing phases."]}}